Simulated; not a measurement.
{"material": "amorphous Be₂Nb₂O₇ on Si", "family": "amorphous insulators on silicon, germanium and other cubic channels", "design": {"channel": "Si", "host": "Nb", "guest": "Be", "share": 0.5, "nitrogen": 0}, "what": "one periodic stack of amorphous Be₂Nb₂O₇ and Si(001), with two interfaces", "formula": "Be22Nb22O93Si88", "method": "A stack is periodic, with two abrupt interfaces on Si(001), and has no native oxide, interlayer, hydrogen or fixed charge. The insulator has just enough extra anions to take the electrons of the faces' cut bonds. The insulator was melted and quenched between the faces by the learned potential PET-MAD, with every mass set to 25 u, under restraints that keep the channel whole, its back bonds free of anions, the anions apart and the film unpolarised. Then r²SCAN relaxed it for up to about eight steps at one k-point, with the channel's inner planes held, and lined up the two sides by the potentials at their atoms. The insulator's edges are medians over 6 cells of the glass alone, which PET-MAD quenched and r²SCAN relaxed. They are from PBE0 with 1/ε∞ of exact exchange, in one snapshot of PET-MAD's zero-point and 300 K vibrations. The channel's edges are HSE06's at r²SCAN's lattice, with the valence edge raised as spin–orbit coupling raises r²SCAN's. The code is our DFT code, but for the channel's lattice and spin–orbit shift and the glass's ε∞, which are VASP's.", "check_against_measurements": {"summary": "This method failed its check, against internal photoemission from one group on 12 channels and photoemission from seven groups on silicon. Between channels, a change in the insulator's conduction edge over the channel's valence edge was 0.68 eV off (root mean square), where 0.5 was allowed and predicting no change gives 0.70. A change of insulator was 0.69 eV off for electrons, against 0.64, and 0.87 for holes, against 0.92. Without silica, both were about twice as far off as predicting no change. Against internal photoemission, the conduction edges of insulators other than silica lay 0.5 eV too low on silicon, on average, and 0.5 eV too high on germanium. Barriers for holes were 0.7 eV too high on average, and Al₂O₃'s and HfO₂'s on silicon 0.9 to 2.3 eV too high. Nine of the alloy channels weren't compared, SiGe among them. The channel's gap, which the barrier for electrons subtracts, is unchecked, as are the density, the permittivity and the bonds.", "properties": {}}, "caveats": ["The potential feels no long-range field, and it sets where the ions near the interface end up, and so the interface's dipole. Melting eight pairs again in r²SCAN moved their mean barriers by up to 0.7 eV, and the standard errors leave that out.", "A stack has a gap if r²SCAN gives it over 0.3 eV at its one k-point. The others are averaged in, and the mean is unsound if they are the majority.", "By our own rule, a cell is partly crystallised if its cations' strongest Bragg peak is over half a perfect crystal's. Glassy ones have 0.15 to 0.4 of it, and some lie between.", "The hybrid's gaps of these glasses can miss those of real films by about 2 eV either way. Silica's is 9.9 eV against a measured 8.9 (Afanas'ev and Stesmans, 2000)."], "this_stack": {"electron_barrier_ev": null, "hole_barrier_ev": null, "r2scan_gap_at_one_k_point_ev": 0.074}, "mean_of_all_stacks": {"electron_barrier_ev": null, "hole_barrier_ev": null, "percent_with_a_gap": 30.0}, "partly_crystallised": false, "strongest_bragg_peak_of_the_cations": 0.176, "mean_atom_of_the_channel_faces": {"bonds_to_insulator_anions": 2.0, "bonds_to_insulator_cations": 0.0, "bonds_along_the_face": 0.0, "share_with_under_four_bonds": 0.0}, "largest_force_left_ev_angstrom": 0.467, "quench_ps": 14.4, "structure_from_learned_potential": {"lattice_angstrom": [[10.88, 0.0, 0.0], [0.0, 10.88, 0.0], [0.0, 0.0, 31.514]], "sites_fractional": [["Si", 0.0141, 0.0153, 0.434], ["Si", 0.2213, 0.2202, 0.4309], ["Si", 0.0161, 0.5171, 0.4323], ["Si", 0.23, 0.7299, 0.4328], ["Si", 0.5424, 0.0215, 0.4284], ["Si", 0.7372, 0.2363, 0.4306], ["Si", 0.5198, 0.528, 0.4306], ["Si", 0.7317, 0.7252, 0.4275], ["Si", 0.1225, 0.3714, 0.3894], ["Si", 0.3781, 0.1205, 0.3912], ["Si", 0.1222, 0.873, 0.3904], ["Si", 0.3724, 0.6274, 0.3883], ["Si", 0.6212, 0.3745, 0.3894], ["Si", 0.8754, 0.1229, 0.3888], ["Si", 0.6348, 0.8753, 0.3849], ["Si", 0.8751, 0.6175, 0.3871], ["Si", 0.9975, 0.2501, 0.3455], ["Si", 0.251, 0.9969, 0.3469], ["Si", 0.9986, 0.75, 0.3458], ["Si", 0.2496, 0.4976, 0.346], ["Si", 0.4955, 0.2501, 0.3462], ["Si", 0.7561, 0.0014, 0.3435], ["Si", 0.4985, 0.7524, 0.3451], ["Si", 0.7482, 0.4948, 0.345], ["Si", 0.125, 0.125, 0.3021], ["Si", 0.375, 0.375, 0.3021], ["Si", 0.125, 0.625, 0.3021], ["Si", 0.375, 0.875, 0.3021], ["Si", 0.625, 0.125, 0.3021], ["Si", 0.875, 0.375, 0.3021], ["Si", 0.625, 0.625, 0.3021], ["Si", 0.875, 0.875, 0.3021], ["Si", 0.0, 0.0, 0.2589], ["Si", 0.25, 0.25, 0.2589], ["Si", 0.0, 0.5, 0.2589], ["Si", 0.25, 0.75, 0.2589], ["Si", 0.5, 0.0, 0.2589], ["Si", 0.75, 0.25, 0.2589], ["Si", 0.5, 0.5, 0.2589], ["Si", 0.75, 0.75, 0.2589], ["Si", 0.125, 0.375, 0.2158], ["Si", 0.375, 0.125, 0.2158], ["Si", 0.125, 0.875, 0.2158], ["Si", 0.375, 0.625, 0.2158], ["Si", 0.625, 0.375, 0.2158], ["Si", 0.875, 0.125, 0.2158], ["Si", 0.625, 0.875, 0.2158], ["Si", 0.875, 0.625, 0.2158], ["Si", 0.0, 0.25, 0.1726], ["Si", 0.25, 0.0, 0.1726], ["Si", 0.0, 0.75, 0.1726], ["Si", 0.25, 0.5, 0.1726], ["Si", 0.5, 0.25, 0.1726], ["Si", 0.75, 0.0, 0.1726], ["Si", 0.5, 0.75, 0.1726], ["Si", 0.75, 0.5, 0.1726], ["Si", 0.125, 0.125, 0.1295], ["Si", 0.375, 0.375, 0.1295], ["Si", 0.125, 0.625, 0.1295], ["Si", 0.375, 0.875, 0.1295], ["Si", 0.625, 0.125, 0.1295], ["Si", 0.875, 0.375, 0.1295], ["Si", 0.625, 0.625, 0.1295], ["Si", 0.875, 0.875, 0.1295], ["Si", 0.0052, 0.9937, 0.0882], ["Si", 0.2518, 0.2477, 0.0873], ["Si", 0.0062, 0.494, 0.0861], ["Si", 0.2563, 0.7447, 0.0848], ["Si", 0.5003, 0.9992, 0.0859], ["Si", 0.7527, 0.2491, 0.0847], ["Si", 0.51, 0.4926, 0.0843], ["Si", 0.7495, 0.7516, 0.0891], ["Si", 0.1286, 0.3647, 0.042], ["Si", 0.374, 0.1239, 0.0438], ["Si", 0.1268, 0.8698, 0.0438], ["Si", 0.3911, 0.6245, 0.0414], ["Si", 0.6323, 0.3648, 0.0364], ["Si", 0.887, 0.1221, 0.0463], ["Si", 0.6326, 0.8776, 0.0448], ["Si", 0.876, 0.6254, 0.0492], ["Si", 0.027, 0.2121, 0.9984], ["Si", 0.2365, 0.0084, 0.0017], ["Si", 0.972, 0.7674, 0.0048], ["Si", 0.2843, 0.4693, 0.0051], ["Si", 0.4772, 0.253, 0.9946], ["Si", 0.7777, 0.9873, 0.0034], ["Si", 0.5471, 0.7294, 0.9997], ["Si", 0.7519, 0.5217, 0.0015], ["Be", 0.5264, 0.0921, 0.9154], ["Nb", 0.3247, 0.4184, 0.5086], ["O", 0.623, 0.1348, 0.8797], ["O", 0.0566, 0.625, 0.784], ["O", 0.9234, 0.1317, 0.59], ["O", 0.3076, 0.9255, 0.9686], ["Nb", 0.6049, 0.0903, 0.7586], ["Be", 0.4731, 0.8107, 0.7949], ["O", 0.8404, 0.3599, 0.5464], ["Be", 0.6197, 0.7852, 0.9141], ["Be", 0.8364, 0.868, 0.8717], ["O", 0.3431, 0.7343, 0.9124], ["Nb", 0.9405, 0.6018, 0.9123], ["Be", 0.3707, 0.3071, 0.6024], ["O", 0.0438, 0.7206, 0.5215], ["O", 0.6677, 0.1373, 0.5611], ["O", 0.3598, 0.83, 0.7616], ["O", 0.1093, 0.0984, 0.6779], ["O", 0.7864, 0.5766, 0.8863], ["Nb", 0.9657, 0.7518, 0.8099], ["O", 0.3218, 0.0204, 0.8346], ["O", 0.1139, 0.8642, 0.722], ["Nb", 0.296, 0.1592, 0.8048], ["Nb", 0.5987, 0.4085, 0.6576], ["Be", 0.9415, 0.5115, 0.785], ["O", 0.8973, 0.799, 0.7537], ["O", 0.6802, 0.1956, 0.7929], ["O", 0.6247, 0.629, 0.4435], ["Be", 0.44, 0.7056, 0.8715], ["O", 0.6362, 0.13, 0.4459], ["Nb", 0.2532, 0.5891, 0.9076], ["Nb", 0.3705, 0.4684, 0.7191], ["O", 0.2148, 0.5338, 0.7205], ["Nb", 0.7157, 0.8286, 0.7677], ["O", 0.9602, 0.9573, 0.4772], ["O", 0.0181, 0.3563, 0.6658], ["O", 0.5825, 0.6847, 0.8799], ["O", 0.5261, 0.3498, 0.7134], ["O", 0.9071, 0.559, 0.6227], ["Be", 0.4418, 0.2294, 0.7169], ["O", 0.8484, 0.4945, 0.9622], ["Nb", 0.3465, 0.4179, 0.8314], ["O", 0.977, 0.4113, 0.8172], ["O", 0.4163, 0.2727, 0.843], ["O", 0.4189, 0.8088, 0.8397], ["O", 0.4548, 0.485, 0.4754], ["Be", 0.1157, 0.8168, 0.5473], ["Be", 0.7838, 0.9849, 0.9192], ["O", 0.0022, 0.6503, 0.6979], ["O", 0.5044, 0.9296, 0.466], ["Nb", 0.1584, 0.2562, 0.6708], ["O", 0.5688, 0.9366, 0.7858], ["Be", 0.8744, 0.3619, 0.9384], ["O", 0.9716, 0.463, 0.7392], ["O", 0.5077, 0.9356, 0.552], ["O", 0.5275, 0.7983, 0.9541], ["Be", 0.9608, 0.1038, 0.868], ["O", 0.4604, 0.5439, 0.6783], ["O", 0.1642, 0.078, 0.5867], ["Nb", 0.9171, 0.4975, 0.6826], ["O", 0.5022, 0.1804, 0.9521], ["O", 0.4039, 0.485, 0.7791], ["O", 0.8041, 0.8575, 0.82], ["O", 0.2012, 0.0764, 0.7625], ["O", 0.807, 0.7747, 0.4676], ["Nb", 0.2712, 0.9634, 0.6056], ["O", 0.8936, 0.9962, 0.8865], ["O", 0.7521, 0.4909, 0.6902], ["O", 0.9295, 0.7468, 0.87], ["O", 0.648, 0.6229, 0.9862], ["Be", 0.405, 0.9334, 0.8614], ["O", 0.7477, 0.3313, 0.9135], ["O", 0.2441, 0.2864, 0.6232], ["O", 0.302, 0.2936, 0.7082], ["Be", 0.4042, 0.8749, 0.9381], ["O", 0.2246, 0.5348, 0.9623], ["Nb", 0.3834, 0.9111, 0.5107], ["O", 0.692, 0.7762, 0.7092], ["O", 0.3824, 0.37, 0.9856], ["O", 0.4568, 0.9699, 0.904], ["Be", 0.6373, 0.9979, 0.5522], ["O", 0.8755, 0.8756, 0.9923], ["Nb", 0.2107, 0.903, 0.7678], ["Nb", 0.7692, 0.6286, 0.5983], ["Be", 0.082, 0.5951, 0.5031], ["Be", 0.8746, 0.3881, 0.4994], ["O", 0.2001, 0.5226, 0.5201], ["Be", 0.0274, 0.0426, 0.5773], ["Nb", 0.7619, 0.892, 0.6708], ["O", 0.6368, 0.4288, 0.8378], ["O", 0.7507, 0.7811, 0.6252], ["Nb", 0.7129, 0.2655, 0.863], ["O", 0.1777, 0.8887, 0.645], ["O", 0.2573, 0.8447, 0.5585], ["O", 0.389, 0.5611, 0.8646], ["O", 0.2657, 0.2945, 0.4734], ["O", 0.4081, 0.0334, 0.6328], ["O", 0.7313, 0.306, 0.6348], ["O", 0.1062, 0.632, 0.886], ["Be", 0.084, 0.9508, 0.6767], ["O", 0.3111, 0.0507, 0.5054], ["O", 0.8287, 0.6035, 0.8032], ["Nb", 0.7905, 0.2334, 0.5826], ["O", 0.2935, 0.7834, 0.4749], ["O", 0.6621, 0.0088, 0.6478], ["O", 0.4313, 0.1709, 0.7681], ["O", 0.1242, 0.6219, 0.4473], ["O", 0.9825, 0.4287, 0.9036], ["O", 0.8046, 0.6783, 0.545], ["Nb", 0.6819, 0.5909, 0.8393], ["Nb", 0.0581, 0.3301, 0.857], ["O", 0.7321, 0.8579, 0.9055], ["O", 0.9758, 0.4885, 0.4824], ["O", 0.5256, 0.1172, 0.702], ["O", 0.2148, 0.4191, 0.8776], ["O", 0.7584, 0.9256, 0.5396], ["O", 0.7363, 0.9923, 0.7334], ["O", 0.9526, 0.2593, 0.9583], ["O", 0.1164, 0.1219, 0.4451], ["O", 0.0107, 0.9104, 0.56], ["O", 0.2082, 0.3212, 0.807], ["O", 0.9364, 0.8985, 0.6762], ["O", 0.0944, 0.1588, 0.8552], ["O", 0.7382, 0.0468, 0.9592], ["O", 0.9932, 0.6966, 0.9591], ["Be", 0.5276, 0.0561, 0.657], ["O", 0.3811, 0.3505, 0.5568], ["Nb", 0.8849, 0.8392, 0.5175], ["O", 0.8838, 0.2238, 0.8576], ["Be", 0.9833, 0.79, 0.7109], ["O", 0.1337, 0.1108, 0.9846], ["O", 0.8111, 0.3114, 0.4657], ["O", 0.1047, 0.8582, 0.8129], ["Be", 0.0816, 0.5734, 0.7352], ["O", 0.4855, 0.3156, 0.6302], ["O", 0.6013, 0.7098, 0.7919], ["O", 0.6311, 0.5316, 0.6118]]}, "structure_after_r2scan": {"lattice_angstrom": [[10.88, 0.0, 0.0], [0.0, 10.88, 0.0], [0.0, 0.0, 31.514]], "sites_fractional": [["Si", 0.0095, 0.0196, 0.4328], ["Si", 0.2168, 0.2225, 0.43], ["Si", 0.0123, 0.519, 0.4316], ["Si", 0.2265, 0.7312, 0.4314], ["Si", 0.5399, 0.025, 0.4284], ["Si", 0.7349, 0.2387, 0.4296], ["Si", 0.5169, 0.5297, 0.4306], ["Si", 0.7286, 0.7259, 0.4266], ["Si", 0.1194, 0.3733, 0.3888], ["Si", 0.3748, 0.1224, 0.3916], ["Si", 0.1189, 0.8756, 0.3905], ["Si", 0.37, 0.6278, 0.388], ["Si", 0.618, 0.3768, 0.3894], ["Si", 0.872, 0.1246, 0.3879], ["Si", 0.6309, 0.877, 0.3852], ["Si", 0.8721, 0.619, 0.3865], ["Si", 0.9966, 0.2495, 0.3449], ["Si", 0.2502, 0.9972, 0.3468], ["Si", 0.9983, 0.75, 0.3456], ["Si", 0.2487, 0.4975, 0.3455], ["Si", 0.4949, 0.2498, 0.3462], ["Si", 0.754, 0.0003, 0.3434], ["Si", 0.4979, 0.7519, 0.3449], ["Si", 0.7468, 0.4944, 0.3447], ["Si", 0.125, 0.125, 0.3021], ["Si", 0.375, 0.375, 0.3021], ["Si", 0.125, 0.625, 0.3021], ["Si", 0.375, 0.875, 0.3021], ["Si", 0.625, 0.125, 0.3021], ["Si", 0.875, 0.375, 0.3021], ["Si", 0.625, 0.625, 0.3021], ["Si", 0.875, 0.875, 0.3021], ["Si", 0.0, 0.0, 0.2589], ["Si", 0.25, 0.25, 0.2589], ["Si", 0.0, 0.5, 0.2589], ["Si", 0.25, 0.75, 0.2589], ["Si", 0.5, 0.0, 0.2589], ["Si", 0.75, 0.25, 0.2589], ["Si", 0.5, 0.5, 0.2589], ["Si", 0.75, 0.75, 0.2589], ["Si", 0.125, 0.375, 0.2158], ["Si", 0.375, 0.125, 0.2158], ["Si", 0.125, 0.875, 0.2158], ["Si", 0.375, 0.625, 0.2158], ["Si", 0.625, 0.375, 0.2158], ["Si", 0.875, 0.125, 0.2158], ["Si", 0.625, 0.875, 0.2158], ["Si", 0.875, 0.625, 0.2158], ["Si", 0.0, 0.25, 0.1726], ["Si", 0.25, 0.0, 0.1726], ["Si", 0.0, 0.75, 0.1726], ["Si", 0.25, 0.5, 0.1726], ["Si", 0.5, 0.25, 0.1726], ["Si", 0.75, 0.0, 0.1726], ["Si", 0.5, 0.75, 0.1726], ["Si", 0.75, 0.5, 0.1726], ["Si", 0.125, 0.125, 0.1295], ["Si", 0.375, 0.375, 0.1295], ["Si", 0.125, 0.625, 0.1295], ["Si", 0.375, 0.875, 0.1295], ["Si", 0.625, 0.125, 0.1295], ["Si", 0.875, 0.375, 0.1295], ["Si", 0.625, 0.625, 0.1295], ["Si", 0.875, 0.875, 0.1295], ["Si", 0.0005, 0.9976, 0.0873], ["Si", 0.2474, 0.252, 0.0867], ["Si", 0.0043, 0.4977, 0.086], ["Si", 0.2517, 0.7485, 0.0848], ["Si", 0.4957, 0.0028, 0.0861], ["Si", 0.7506, 0.2507, 0.0851], ["Si", 0.5077, 0.4944, 0.0851], ["Si", 0.7468, 0.7552, 0.0896], ["Si", 0.1228, 0.3702, 0.0402], ["Si", 0.3698, 0.1281, 0.0436], ["Si", 0.1251, 0.877, 0.0424], ["Si", 0.3857, 0.6253, 0.0427], ["Si", 0.6305, 0.3685, 0.0374], ["Si", 0.878, 0.1238, 0.0444], ["Si", 0.6257, 0.8782, 0.0455], ["Si", 0.8753, 0.6324, 0.0497], ["Si", 0.0179, 0.2183, 0.9978], ["Si", 0.2305, 0.02, 0.0001], ["Si", 0.9644, 0.7803, 0.0057], ["Si", 0.2822, 0.4737, 0.0044], ["Si", 0.4752, 0.2594, 0.9966], ["Si", 0.763, 0.9881, 0.0027], ["Si", 0.5418, 0.726, 0.0023], ["Si", 0.7494, 0.5269, 0.004], ["Be", 0.5706, 0.0853, 0.9289], ["Nb", 0.3191, 0.4219, 0.5075], ["O", 0.6444, 0.1324, 0.885], ["O", 0.0592, 0.6318, 0.7835], ["O", 0.914, 0.1376, 0.5889], ["O", 0.3004, 0.9466, 0.9639], ["Nb", 0.6133, 0.107, 0.7565], ["Be", 0.4792, 0.8284, 0.7941], ["O", 0.8271, 0.364, 0.5453], ["Be", 0.5934, 0.8298, 0.9132], ["Be", 0.8365, 0.8815, 0.8739], ["O", 0.3296, 0.7566, 0.909], ["Nb", 0.9343, 0.6143, 0.9152], ["Be", 0.3558, 0.3162, 0.6022], ["O", 0.0387, 0.7293, 0.5198], ["O", 0.6586, 0.1386, 0.5596], ["O", 0.3715, 0.8204, 0.7588], ["O", 0.1125, 0.1039, 0.6813], ["O", 0.7759, 0.6048, 0.8922], ["Nb", 0.9668, 0.7556, 0.813], ["O", 0.3505, 0.0696, 0.8526], ["O", 0.1192, 0.868, 0.7215], ["Nb", 0.3199, 0.1684, 0.809], ["Nb", 0.5923, 0.4188, 0.6556], ["Be", 0.9492, 0.5208, 0.7878], ["O", 0.9054, 0.8131, 0.7563], ["O", 0.6818, 0.2092, 0.7936], ["O", 0.6225, 0.6303, 0.4437], ["Be", 0.4254, 0.731, 0.8684], ["O", 0.6346, 0.1329, 0.4456], ["Nb", 0.2478, 0.605, 0.9063], ["Nb", 0.3659, 0.479, 0.718], ["O", 0.2058, 0.535, 0.7182], ["Nb", 0.7235, 0.8479, 0.7683], ["O", 0.9513, 0.9655, 0.4766], ["O", 0.0115, 0.3585, 0.6696], ["O", 0.5675, 0.712, 0.8785], ["O", 0.5232, 0.3639, 0.7125], ["O", 0.9079, 0.5576, 0.6224], ["Be", 0.4436, 0.2413, 0.7164], ["O", 0.8457, 0.5028, 0.9637], ["Nb", 0.3573, 0.4322, 0.8316], ["O", 0.9979, 0.4165, 0.8167], ["O", 0.4468, 0.2979, 0.8424], ["O", 0.4139, 0.8425, 0.8374], ["O", 0.4538, 0.486, 0.4759], ["Be", 0.1085, 0.8255, 0.5466], ["Be", 0.7695, 0.9996, 0.917], ["O", 0.9973, 0.6592, 0.6982], ["O", 0.5065, 0.9354, 0.4677], ["Nb", 0.1554, 0.2633, 0.6736], ["O", 0.5721, 0.9547, 0.7837], ["Be", 0.8656, 0.3725, 0.9389], ["O", 0.9601, 0.475, 0.7407], ["O", 0.4914, 0.9421, 0.5539], ["O", 0.5117, 0.7929, 0.9575], ["Be", 0.9472, 0.1262, 0.8713], ["O", 0.4529, 0.558, 0.6778], ["O", 0.1583, 0.0855, 0.586], ["Nb", 0.9131, 0.5042, 0.6835], ["O", 0.5056, 0.1853, 0.9544], ["O", 0.3975, 0.498, 0.7781], ["O", 0.8087, 0.8679, 0.8215], ["O", 0.2297, 0.0596, 0.7726], ["O", 0.8034, 0.7764, 0.4671], ["Nb", 0.2711, 0.9739, 0.6038], ["O", 0.8853, 0.0138, 0.8883], ["O", 0.7473, 0.4964, 0.6886], ["O", 0.9323, 0.7658, 0.8734], ["O", 0.6435, 0.623, 0.9876], ["Be", 0.4256, 0.956, 0.8662], ["O", 0.7375, 0.3512, 0.9131], ["O", 0.2316, 0.2936, 0.6244], ["O", 0.3024, 0.2999, 0.709], ["Be", 0.3983, 0.8756, 0.9405], ["O", 0.2307, 0.5463, 0.9608], ["Nb", 0.3766, 0.912, 0.5088], ["O", 0.7033, 0.7843, 0.711], ["O", 0.379, 0.3734, 0.9848], ["O", 0.4948, 0.9539, 0.9085], ["Be", 0.624, 0.9981, 0.5511], ["O", 0.8667, 0.884, 0.9889], ["Nb", 0.2206, 0.8885, 0.7678], ["Nb", 0.7717, 0.6314, 0.5984], ["Be", 0.0791, 0.6031, 0.5013], ["Be", 0.8687, 0.3926, 0.4982], ["O", 0.1963, 0.5287, 0.5185], ["Be", 0.0209, 0.0499, 0.5765], ["Nb", 0.7656, 0.8994, 0.6711], ["O", 0.6271, 0.462, 0.8394], ["O", 0.7583, 0.7816, 0.6273], ["Nb", 0.7025, 0.2762, 0.8641], ["O", 0.1804, 0.8993, 0.6441], ["O", 0.2488, 0.8526, 0.5578], ["O", 0.377, 0.5885, 0.8604], ["O", 0.261, 0.2976, 0.4726], ["O", 0.4044, 0.0498, 0.6324], ["O", 0.7157, 0.3078, 0.6331], ["O", 0.0963, 0.6325, 0.8846], ["Be", 0.0897, 0.9567, 0.6774], ["O", 0.2989, 0.0479, 0.5016], ["O", 0.8402, 0.6125, 0.8096], ["Nb", 0.7797, 0.2365, 0.5808], ["O", 0.2923, 0.7821, 0.4739], ["O", 0.6583, 0.0086, 0.6474], ["O", 0.4429, 0.1849, 0.7675], ["O", 0.1191, 0.6253, 0.4466], ["O", 0.9748, 0.4395, 0.9047], ["O", 0.8051, 0.6825, 0.5459], ["Nb", 0.6773, 0.6185, 0.8434], ["Nb", 0.0636, 0.3444, 0.8616], ["O", 0.7264, 0.8692, 0.9049], ["O", 0.9697, 0.4922, 0.4817], ["O", 0.5298, 0.1317, 0.7004], ["O", 0.224, 0.4293, 0.8783], ["O", 0.7456, 0.9259, 0.5383], ["O", 0.7451, 0.0052, 0.7324], ["O", 0.9404, 0.2649, 0.9576], ["O", 0.1105, 0.1264, 0.4448], ["O", 0.0028, 0.9181, 0.5594], ["O", 0.2267, 0.3192, 0.8099], ["O", 0.9395, 0.9082, 0.6771], ["O", 0.0827, 0.1754, 0.8633], ["O", 0.7054, 0.0444, 0.9585], ["O", 0.9945, 0.705, 0.9606], ["Be", 0.5262, 0.0649, 0.6558], ["O", 0.3692, 0.3502, 0.5561], ["Nb", 0.8784, 0.8467, 0.516], ["O", 0.8711, 0.2423, 0.8565], ["Be", 0.9856, 0.7986, 0.7124], ["O", 0.126, 0.1199, 0.9831], ["O", 0.8092, 0.3108, 0.4654], ["O", 0.1188, 0.8491, 0.814], ["Be", 0.0759, 0.5809, 0.7354], ["O", 0.4696, 0.3353, 0.6299], ["O", 0.6072, 0.731, 0.7929], ["O", 0.6277, 0.5401, 0.6105]]}, "definitions": "The barrier for holes is the channel's valence edge less the insulator's, and that for electrons is the insulator's conduction edge less the channel's. By our own rule, the glass's valence edge passes over one filled level for every 20 anions, which in oxides usually puts it 0.2 to 0.7 eV under the highest, and with nitrogen can put it further. Its conduction edge passes over up to as many empty levels that are spread over fewer than ten atoms.", "notes_on_the_results": {"why_null": "Most of this design's stacks have no gap, so charge can cross their interfaces and pin the line-up. The mean barriers are left null, as are those of each stack with no gap."}, "run_times": ["r²SCAN and HSE06 on the channel's crystal in our DFT code (8 atoms): 26 s on 16 vCPUs (Intel Xeon).", "melt, quench and vibrations of the glass with PET-MAD, 6 runs (110 atoms): 2,568 to 3,094 s each on 4 vCPUs (AMD EPYC).", "r²SCAN relaxation of the glass in our DFT code, 6 runs (110 atoms): 156 to 408 s each on 16 vCPUs (AMD EPYC, Intel Xeon).", "levels of the glass in our DFT code, once with HSE06 and twice with dielectric-dependent PBE0, 6 runs (110 atoms): 236 to 438 s each on 16 vCPUs (AMD EPYC, Intel Xeon).", "melt and quench of the insulator on the channel with PET-MAD, 10 runs (225 atoms): 705 to 1,757 s each on 16 vCPUs (AMD EPYC, Intel Xeon).", "r²SCAN relaxation of the stack in our DFT code, 10 runs (225 atoms): 147 to 414 s each on 16 vCPUs (AMD EPYC, Intel Xeon)."]}